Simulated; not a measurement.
{"formula": "PaRuAsH", "space_group": "P4/nmm", "property": "electric field gradients and quadrupole couplings", "method": {"name": "r²SCAN", "program": "dft", "known_error": "In our tests on 74 crystals, 83 quadrupole couplings of various elements lay typically 10% from the measured ones, and within 25% four times in five, though small ones can be far off."}, "notes": ["The gradients are for atoms at rest. Vzz is the tensor's principal value of largest size. A coupling is the size of eQVzz/h, for the isotope's tabulated quadrupole moment Q (Stone, IAEA, INDC(NDS)-0833, 2021).", "Spin–orbit coupling is left out, which can move the gradients at and beside Pa. In our tests it moved some heavy elements' by next to nothing, and Bi's in Bi₂Se₃ by over half.", "Our tests had no ²H.", "The remaining notes are on the crystal's structure and ground state.", "Few compounds of Pa have been made, so a missing competing phase is likelier than usual.", "DFT can miss strong correlation in the 5f bands of protactinium, so the real states at the Fermi level may be quite different."], "caution": "Some of these results are doubtful; see the notes after them.", "structure": {"origin_choice": 2, "cell": {"a": 4.119, "c": 6.863}, "sites": [["Pa", "2c", 0.25, 0.25, 0.3258], ["Ru", "2a", 0.75, 0.25, 0], ["As", "2c", 0.25, 0.25, 0.7896], ["H", "2b", 0.75, 0.25, 0.5]], "relaxed_in": "r²SCAN", "starting_structure": "a calculated one from the Alexandria database"}, "values": {"sites": {"Pa": {"Vzz_1e21_V_per_m2": null}, "Ru": {"Vzz_1e21_V_per_m2": -1.53, "asymmetry": 0.0, "isotope": "101Ru", "quadrupole_coupling_size_MHz": 17.1, "highest_NQR_line_MHz": 5.12}, "As": {"Vzz_1e21_V_per_m2": 2.06, "asymmetry": 0.0, "Vzz_axis": "along c", "isotope": "75As", "quadrupole_coupling_size_MHz": 15.5, "highest_NQR_line_MHz": 7.75}, "H": {"Vzz_1e21_V_per_m2": -0.07, "asymmetry": 0.0, "isotope": "2H", "quadrupole_coupling_size_MHz": 0.005, "highest_NQR_line_MHz": 0.0038}}}, "ground_state": {"method": "r²SCAN", "program": "dft", "energy_above_hull_meV_per_atom": 0, "magnetic_order": "none"}, "notes_on_the_results": {"notes": ["In 10²¹ V/m², Vzz comes out as −7.74 (asymmetry 0.00) at Pa. That isn't given as a value, since the f shell may be partly filled, and this calculation can't be relied on for which of its orbitals are filled.", "By Löwdin's projections, As's p orbital along the axis of Vzz holds 1.13 electrons, and the two across it 1.13 each on average. These counts move charge from anions to cations, so they compare only between sites with like neighbours, and to about 0.03 electron. In our tests an imbalance of under 0.2 electron followed the gradient poorly.", "At Ru and H, a coarser mesh of k-points may change the gradient by up to a quarter, or by 0.04 × 10²¹ V/m² where it is small."]}, "run_times": {"this_property": ["r²SCAN single point with electric field gradients (8 atoms, 3,200 k-points): 32 s on 16 vCPUs (Intel Xeon).", "r²SCAN single point with electric field gradients (8 atoms, 1,536 k-points): 68 s on 4 vCPUs (Intel Xeon).", "r²SCAN single point (8 atoms, 720 k-points): 50 s on 4 vCPUs (Intel Xeon).", "Together these used 16 vCPU-minutes."]}}